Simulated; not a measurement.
{"subject": "Diffusion of Ni in place of Al, with one Al vacancy, along the Σ5 (210)[001] symmetric tilt boundary of Al3Sc (L12)", "series": ["Vacancies, alone or with a guest, diffusing along the Σ5 (210)[001] symmetric tilt boundary of Al3Sc (L12), in which the moving element changes", "Diffusion of Ni in place of Al, with one Al vacancy, along grain boundaries of Al3Sc (L12), in which the boundary changes"], "method": "Plane-wave PAW r²SCAN, at a cutoff of 480 eV, with no spin–orbit coupling, zero-point energy, tunnelling or entropy. The periodic cell has 168 sites and one defect, 9.1 Å from its images. Its size is fixed, as are the atoms at its second boundary, 13.2 Å away. The perfect crystal's cell has 108 sites, and meshes that are about as dense. A learned potential proposed the defect's forms and the hops between them, some of several atoms at once, within about 4.5 Å of the boundary. An optimiser of ours then relaxed on r²SCAN's forces the forms that might be lowest, and the forms and saddles of the lowest routes, aiming at 0.03 eV/Å, on 3 k-points and with a Gaussian smearing of 0.25 eV. It passed by those of the host's hops that the potential, corrected by the case's DFT results, put about 0.3 eV or more under their route's top. Hops in which atoms pass from site to site in a ring round the cell, or that take an antisite about half its width from the rest of the defect, were left out. Each relaxed hop was traced from end to end, in steps that move no atom by more than about 1 Å, so a short one may have no points but its ends and its top. No frequencies were calculated. Each energy is a single point on 18 k-points, with a search for lower electronic states, extrapolated from a smearing of 0.15 eV. There the program solves a few k-points and interpolates to the rest, and the search's trials take a coarser mesh. The other methods are such single points on r²SCAN's deciding structures, on 18 k-points, scaled to their own volume of Al3Sc: PBEsol (360 eV, lengths × 0.9961) and RPBE (360 eV, lengths × 1.0128). Lengths, charges and moments are r²SCAN's. A route is a chain of hops that carries Ni on without end, at least partly along the named direction, and its migration barrier is its highest point over that defect's lowest form. A guest and its vacancy or extra atom travel together, within about half the cell's width, so routes on which they part are left out. Of the host's atoms only Al was sent from site to site, so forms and routes with antisites weren't sought, though any that turned up count. They could raise or lower the barrier. Each migration barrier counts from the lowest state in its own cell, so where the boundary binds the mover it can have a higher one than the crystal and still carry more.", "known_errors": "In random cases without a gap, a second search, twice as hard and on another potential, changed the easiest direction's value by 0.03 eV on average (2% of the mean value), and by over 0.1 eV in 4 of 32, and the other direction's by 0.02 eV on average (1% of the mean value), and by over 0.1 eV in 3 of 32. In tests, mostly of metals' grain boundaries, a new search in a cell of about twice the area changed the easiest direction's value by 0.15 eV on average (8% of the mean value), and by over 0.1 eV in 7 of 12, and the other direction's by 0.13 eV on average (6% of the mean value), and by over 0.1 eV in 3 of 11. One ordered boundary or interface at 0 K isn't a real one, which is more disordered and has many routes. ", "lab_check": "Too few measurements could be compared to pass or fail our migration barriers in conducting compounds. The mean error of r²SCAN was 1.56 eV for 3 loosely measured activation energies of guests in films of TiN (205% of their size, with all of ours too high). Such measurements disagree widely, and a film may have open gaps between its grains.", "clean_boundary": {"method": "r²SCAN", "crystal": "L12", "sigma": 5, "disorientation_deg": 36.87, "energy_J_m2": 0.9, "excess_volume_A": 0.41, "work_of_separation_J_m2": 2.28, "roomiest_hole_radius_A": 2.34, "roomiest_hole_radius_in_the_bulk_A": 2.04, "repeat_in_coincidence_cells": 1, "found_by": "A search of 1,721 trials on interatomic potentials, ranked by the learned PET-MAD, varied the grains' slide, the boundary's number of atoms and its repeat, at the crystal's composition. r²SCAN relaxed the lowest candidates, and this is the lowest of those that ended soundly, or the simplest that ties with it. Another form lies within 3% of its energy."}, "in_the_perfect_crystal": [{"defect": "Ni in place of Al, with one Al vacancy", "searched": {"PET-MAD": {"starts": 30, "forms": 10, "paths": 31}, "r²SCAN": {"forms": 10, "paths": 6, "further_tops_looked_at": 2}}, "forms": [{"form": "A", "Ni": {"neighbours_A": {"Al": [2.76, 2.76, 2.76, 2.77, 2.78, 2.78, 2.78, 2.79], "Sc": [2.91, 2.91, 2.93, 2.93]}, "next_atom_beyond_those_A": 4.07, "Voronoi_volume_A3": 15.8, "from_the_nearest_Al_site_A": 0.02, "Bader_charge_e": -1.17, "moment_muB": 0.0}, "emptiest_Al_site_before_it_was_emptied": {"neighbours_A": {"Sc": [2.89, 2.89, 2.89, 2.89], "Al": [2.89, 2.89, 2.89, 2.89, 2.89, 2.89, 2.89, 2.89]}, "next_atom_beyond_those_A": 4.09, "Voronoi_volume_A3": 17.1}, "nearest_atom_to_that_site_now_A": 2.85, "Ni_to_that_A": 5.76, "over_the_lowest_form_eV": {"r²SCAN": 0.0}}, {"form": "B", "Ni": {"neighbours_A": {"Al": [2.75, 2.76, 2.76, 2.77, 2.78, 2.79, 2.79, 2.8], "Sc": [2.91, 2.93, 2.93, 2.94]}, "next_atom_beyond_those_A": 4.06, "Voronoi_volume_A3": 15.9, "from_the_nearest_Al_site_A": 0.02, "Bader_charge_e": -1.15, "moment_muB": -0.0}, "emptiest_Al_site_before_it_was_emptied": {"neighbours_A": {"Sc": [2.89, 2.89, 2.89, 2.89], "Al": [2.89, 2.89, 2.89, 2.89, 2.89, 2.89, 2.89, 2.89]}, "next_atom_beyond_those_A": 4.09, "Voronoi_volume_A3": 17.1}, "nearest_atom_to_that_site_now_A": 2.86, "Ni_to_that_A": 5.8, "over_the_lowest_form_eV": {"r²SCAN": 0.02}}, {"form": "C", "Ni": {"neighbours_A": {"Al": [2.75, 2.76, 2.76, 2.77, 2.77, 2.78, 2.79, 2.81], "Sc": [2.92, 2.92, 2.92, 2.93]}, "next_atom_beyond_those_A": 4.07, "Voronoi_volume_A3": 15.8, "from_the_nearest_Al_site_A": 0.02, "Bader_charge_e": -1.17, "moment_muB": 0.0}, "emptiest_Al_site_before_it_was_emptied": {"neighbours_A": {"Sc": [2.89, 2.89, 2.89, 2.89], "Al": [2.89, 2.89, 2.89, 2.89, 2.89, 2.89, 2.89, 2.89]}, "next_atom_beyond_those_A": 4.09, "Voronoi_volume_A3": 17.1}, "nearest_atom_to_that_site_now_A": 2.85, "Ni_to_that_A": 5.02, "over_the_lowest_form_eV": {"r²SCAN": 0.03}}, {"form": "D", "Ni": {"neighbours_A": {"Al": [2.73, 2.73, 2.73, 2.73, 2.81, 2.81, 2.81, 2.82], "Sc": [2.92, 2.92, 2.92, 2.92]}, "next_atom_beyond_those_A": 4.02, "Voronoi_volume_A3": 15.8, "from_the_nearest_Al_site_A": 0.05, "Bader_charge_e": -1.18, "moment_muB": -0.0}, "emptiest_Al_site_before_it_was_emptied": {"neighbours_A": {"Sc": [2.89, 2.89, 2.89, 2.89], "Al": [2.89, 2.89, 2.89, 2.89, 2.89, 2.89, 2.89, 2.89]}, "next_atom_beyond_those_A": 4.09, "Voronoi_volume_A3": 17.1}, "nearest_atom_to_that_site_now_A": 2.86, "Ni_to_that_A": 4.14, "over_the_lowest_form_eV": {"r²SCAN": 0.09}}], "main_hops": [{"hop": 1, "between_forms": ["A", "one that isn't listed"], "atoms_that_move_A": [["Al", 2.85]], "Al_at_the_top": {"neighbours_A": {"Al": [2.54, 2.54, 2.95, 2.96], "Sc": [2.77, 2.77]}, "next_atom_beyond_those_A": 3.44, "Voronoi_volume_A3": 21.7, "Bader_charge_e": -0.73, "moment_muB": 0.0}, "top_over_the_lowest_form_eV": {"r²SCAN": 1.12}}, {"hop": 2, "between_forms": ["one that isn't listed", "D"], "atoms_that_move_A": [["Al", 2.83]], "Al_at_the_top": {"neighbours_A": {"Al": [2.54, 2.54, 2.94, 2.95], "Sc": [2.76, 2.77]}, "next_atom_beyond_those_A": 3.43, "Voronoi_volume_A3": 21.6, "Bader_charge_e": -0.73, "moment_muB": -0.0}, "top_over_the_lowest_form_eV": {"r²SCAN": 1.13}}, {"hop": 3, "between_forms": ["D", "D"], "atoms_that_move_A": [["Ni", 4.19]], "Ni_at_the_top": {"neighbours_A": {"Al": [2.27, 2.27, 2.27, 2.27]}, "next_atom_beyond_those_A": 3.5, "Voronoi_volume_A3": 19.1, "Bader_charge_e": -2.52, "moment_muB": -0.0}, "top_over_its_two_ends_eV": {"r²SCAN": [1.15, 1.15]}, "top_over_the_lowest_form_eV": {"r²SCAN": 1.24}}], "lowest_route_in_any_direction": {"hops_in_a_repeat": 9, "repeat_A": 4.09, "highest_hop": 3, "migration_barrier_eV": {"r²SCAN": 1.24, "RPBE": 1.19}}}], "at_the_boundary": [{"defect": "Ni in place of Al, with one Al vacancy", "searched": {"PET-MAD": {"starts": 131, "forms": 180, "paths": 757}, "r²SCAN": {"forms": 12, "paths": 7, "further_tops_looked_at": 10}}, "forms": [{"form": "A", "Ni": {"height_A": 2.12, "neighbours_A": {"Al": [2.37, 2.47, 2.47, 2.52, 2.52, 2.64, 2.64], "Sc": [2.8, 2.81]}, "next_atom_beyond_those_A": 3.64, "Voronoi_volume_A3": 13.5, "from_the_nearest_Al_site_A": 0.19, "moment_muB": -0.0}, "emptiest_Al_site_before_it_was_emptied": {"height_A": 0.22, "neighbours_A": {"Al": [2.56, 2.6, 2.69, 2.76, 2.76, 2.86], "Sc": [3.07, 3.07, 3.31, 3.31]}, "next_atom_beyond_those_A": 3.94, "Voronoi_volume_A3": 18.8}, "nearest_atom_to_that_site_now_A": 2.0, "Ni_to_that_A": 2.9, "host_atoms_well_off_their_sites": 1, "over_the_lowest_form_eV": {"r²SCAN": 0.0}}, {"form": "B", "Ni": {"height_A": 0.3, "neighbours_A": {"Al": [2.4, 2.42, 2.44, 2.55, 2.56, 2.65], "Sc": [2.99, 3.03]}, "next_atom_beyond_those_A": 3.42, "Voronoi_volume_A3": 16.1, "from_the_nearest_Al_site_A": 0.16, "moment_muB": 0.0}, "emptiest_Al_site_before_it_was_emptied": {"height_A": 1.26, "neighbours_A": {"Al": [2.56, 2.69, 2.75, 2.77, 2.77, 3.07], "Sc": [2.85, 2.85, 2.96, 2.96]}, "next_atom_beyond_those_A": 3.89, "Voronoi_volume_A3": 17.1}, "nearest_atom_to_that_site_now_A": 2.33, "Ni_to_that_A": 4.98, "over_the_lowest_form_eV": {"r²SCAN": 0.15}}, {"form": "C", "Ni": {"height_A": 0.28, "neighbours_A": {"Al": [2.4, 2.44, 2.45, 2.56, 2.58, 2.58]}, "next_atom_beyond_those_A": 3.06, "Voronoi_volume_A3": 16.2, "from_the_nearest_Al_site_A": 0.11, "moment_muB": -0.0}, "emptiest_Al_site_before_it_was_emptied": {"height_A": 2.25, "neighbours_A": {"Al": [2.6, 2.72, 2.72, 2.74, 2.75, 3.07], "Sc": [2.88, 2.88, 2.92, 2.92]}, "next_atom_beyond_those_A": 3.82, "Voronoi_volume_A3": 17.2}, "nearest_atom_to_that_site_now_A": 2.34, "Ni_to_that_A": 4.89, "over_the_lowest_form_eV": {"r²SCAN": 0.32}}, {"form": "D", "Ni": {"height_A": 2.4, "neighbours_A": {"Al": [2.45, 2.5, 2.5, 2.52, 2.52], "Sc": [2.84, 2.86, 2.86, 2.87]}, "next_atom_beyond_those_A": 3.36, "Voronoi_volume_A3": 14.8, "from_the_nearest_Al_site_A": 0.19, "moment_muB": 0.0}, "emptiest_Al_site_before_it_was_emptied": {"height_A": 0.22, "neighbours_A": {"Al": [2.56, 2.6, 2.69, 2.76, 2.76, 2.86], "Sc": [3.07, 3.07, 3.31, 3.31]}, "next_atom_beyond_those_A": 3.94, "Voronoi_volume_A3": 18.8}, "nearest_atom_to_that_site_now_A": 2.14, "Ni_to_that_A": 4.95, "over_the_lowest_form_eV": {"r²SCAN": 0.61}}, {"form": "E", "Ni": {"height_A": 0.68, "neighbours_A": {"Al": [2.41, 2.42, 2.63, 2.63, 2.67, 2.75, 2.75], "Sc": [2.59, 2.61, 2.61]}, "next_atom_beyond_those_A": 3.65, "Voronoi_volume_A3": 13.3, "from_the_nearest_Al_site_A": 2.24, "moment_muB": 0.0}, "emptiest_Al_site_before_it_was_emptied": {"height_A": 1.26, "neighbours_A": {"Al": [2.56, 2.69, 2.75, 2.77, 2.77, 3.07], "Sc": [2.85, 2.85, 2.96, 2.96]}, "next_atom_beyond_those_A": 3.89, "Voronoi_volume_A3": 17.1}, "nearest_atom_to_that_site_now_A": 2.39, "Ni_to_that_A": 3.89, "over_the_lowest_form_eV": {"r²SCAN": 0.91}}, {"form": "F", "Ni": {"height_A": 0.61, "neighbours_A": {"Al": [2.4, 2.51, 2.55, 2.63, 2.68, 2.79], "Sc": [2.6, 2.66, 2.68]}, "next_atom_beyond_those_A": 3.31, "Voronoi_volume_A3": 14.5, "from_the_nearest_Al_site_A": 2.2, "moment_muB": 0.0}, "emptiest_Al_site_before_it_was_emptied": {"height_A": 1.26, "neighbours_A": {"Al": [2.56, 2.69, 2.75, 2.77, 2.77, 3.07], "Sc": [2.85, 2.85, 2.96, 2.96]}, "next_atom_beyond_those_A": 3.89, "Voronoi_volume_A3": 17.1}, "nearest_atom_to_that_site_now_A": 2.46, "Ni_to_that_A": 3.83, "over_the_lowest_form_eV": {"r²SCAN": 0.98}}], "main_hops": [{"hop": 1, "between_forms": ["F", "B"], "atoms_that_move_A": [["Ni", 2.28]], "Ni_at_the_top": {"height_A": 0.4, "neighbours_A": {"Al": [2.44, 2.45, 2.47, 2.59, 2.82, 3.0], "Sc": [2.64, 2.67, 2.76]}, "next_atom_beyond_those_A": 3.19, "Voronoi_volume_A3": 14.8, "moment_muB": 0.0}, "top_over_its_two_ends_eV": {"r²SCAN": [0.03, 0.85]}, "top_over_the_lowest_form_eV": {"r²SCAN": 1.0}}, {"hop": 2, "between_forms": ["one that isn't listed", "one that isn't listed"], "atoms_that_move_A": [["Al", 2.12], ["Al", 1.9]], "Al_at_the_top": {"height_A": 1.84, "neighbours_A": {"Ni": [2.41], "Al": [2.58, 2.69, 2.73, 2.77, 3.07], "Sc": [2.88, 3.05]}, "next_atom_beyond_those_A": 3.18, "Voronoi_volume_A3": 17.9, "moment_muB": 0.0}, "top_over_the_lowest_form_eV": {"r²SCAN": 1.14}}, {"hop": 3, "between_forms": ["F", "E"], "atoms_that_move_A": [["Al", 1.99]], "Al_at_the_top": {"height_A": 0.56, "neighbours_A": {"Ni": [2.52], "Al": [2.56, 2.58, 2.63]}, "next_atom_beyond_those_A": 2.93, "Voronoi_volume_A3": 19.3, "moment_muB": -0.0}, "top_over_its_two_ends_eV": {"r²SCAN": [0.25, 0.31]}, "top_over_the_lowest_form_eV": {"r²SCAN": 1.23}}, {"hop": 4, "between_forms": ["C", "D"], "atoms_that_move_A": [["Ni", 5.0]], "Ni_at_the_top": {"height_A": 1.46, "neighbours_A": {"Al": [2.33, 2.58, 2.61, 2.75], "Sc": [2.4, 2.45]}, "next_atom_beyond_those_A": 3.24, "Voronoi_volume_A3": 17.5, "moment_muB": 0.0}, "top_over_its_two_ends_eV": {"r²SCAN": [1.94, 1.65]}, "top_over_the_lowest_form_eV": {"r²SCAN": 2.25}}, {"hop": 5, "between_forms": ["one that isn't listed", "one that isn't listed"], "atoms_that_move_A": [["Ni", 2.74], ["Al", 2.53]], "Ni_at_the_top": {"height_A": 3.21, "neighbours_A": {"Al": [2.37, 2.38, 2.38, 2.45]}, "next_atom_beyond_those_A": 2.99, "Voronoi_volume_A3": 17.4, "moment_muB": 0.0}, "top_over_the_lowest_form_eV": {"r²SCAN": 2.26}}], "lowest_route_along_[001]": {"hops_in_a_repeat": 10, "repeat_A": {"[001]": 4.09, "[1-20]": 0.0}, "highest_hop": 3, "migration_barrier_eV": {"r²SCAN": 1.23, "PBEsol": 1.37, "RPBE": 1.16}}, "lowest_route_along_[1-20]": {"hops_in_a_repeat": 28, "repeat_A": {"[001]": 8.17, "[1-20]": 9.14}, "highest_hop": 5, "migration_barrier_eV": {"r²SCAN": 2.26, "PBEsol": 2.4, "RPBE": 2.05}}}], "result": {"in the perfect crystal": {"migration_barrier_eV": {"r²SCAN": 1.24, "RPBE": 1.19}}, "along [001]": {"migration_barrier_eV": {"r²SCAN": 1.23, "PBEsol": 1.37, "RPBE": 1.16}}, "along [1-20]": {"migration_barrier_eV": {"r²SCAN": 2.26, "PBEsol": 2.4, "RPBE": 2.05}}, "segregation_energy_eV_negative_if_bound": {"r²SCAN": -1.95, "PBEsol": -2.16, "RPBE": -1.75}, "easiest_top_over_the_lowest_state_in_the_perfect_crystal_eV": {"r²SCAN": -0.73, "PBEsol": -0.79, "RPBE": -0.59}, "easiest_direction_less_the_perfect_crystal_eV": {"r²SCAN": -0.02, "RPBE": -0.03}, "with_the_segregation_energy_counted": {"about": "That difference plus the segregation energy is the change in the activation energy of the flux that this defect carries, while it's dilute and in equilibrium with the perfect crystal. A strongly bound one soon fills its sites, and then gains less. Another defect may carry more.", "easiest_direction_less_the_perfect_crystal_eV": {"r²SCAN": -1.97, "PBEsol": -2.24, "RPBE": -1.78}, "agreement": "The methods agree on the sign. In r²SCAN, PBEsol and RPBE that flux has a lower activation energy along the boundary. They span 0.46 eV, or 21% of the largest."}, "log10_rates": {"about": "The common logarithm of (kT/h) exp(−E/kT), per second, with that migration barrier as E. The prefactor is assumed, and entropies and correlation are left out, so it may be off by a few powers of ten. It's for a defect that is already there.", "at_100_C": {"easiest direction": {"r²SCAN": -3.7, "PBEsol": -5.6, "RPBE": -2.8, "spread": 2.8}, "perfect crystal": {"r²SCAN": -3.9, "PBEsol": -6.7, "RPBE": -3.2, "spread": 3.5}}, "at_400_C": {"easiest direction": {"r²SCAN": 3.9, "PBEsol": 2.9, "RPBE": 4.5, "spread": 1.6}, "perfect crystal": {"r²SCAN": 3.9, "PBEsol": 2.3, "RPBE": 4.2, "spread": 1.9}}}}, "structures": {"of": "Ni in place of Al, with one Al vacancy, at the boundary, relaxed in r²SCAN", "cell_A": [[12.2598, 0.0, 0.0], [0.0, 9.1379, 0.0], [0.0, 0.0, 26.415]], "boundary_at_z_A": 13.21, "symbols": "Sc Sc Sc Sc Sc Sc Al Al Al Al Al Al Al Al Al Al Al Al Al Al Al Al Al Al Sc Sc Sc Sc Sc Sc Sc Sc Sc Sc Sc Sc Sc Sc Sc Sc Sc Sc Sc Sc Sc Sc Sc Sc Sc Sc Sc Sc Sc Sc Sc Sc Sc Sc Sc Sc Al Al Al Al Al Al Al Al Al Al Al Al Al Al Al Al Al Al Al Al Al Al Al Al Al Al Al Al Al Al Al Al Al Al Al Al Al Al Al Al Al Al Al Al Al Al Al Al Al Al Al Al Al Al Al Al Al Al Al Al Al Al Al Al Al Al Al Al Al Al Al Al Al Al Al Al Al Al Al Al Al Al Al Al Al Al Al Al Al Al Al Al Al Al Al Al Al Al Al Al Al Al Al Al Al Al Ni", "lowest_form_A": [[0.0, 8.48, 0.87], [0.0, 3.91, 25.54], [4.09, 8.48, 0.87], [4.09, 3.91, 25.54], [8.17, 8.48, 0.87], [8.17, 3.91, 25.54], [2.04, 1.54, 0.22], [2.04, 4.02, 1.26], [0.0, 2.27, 1.93], [0.0, 6.84, 24.49], [2.04, 8.59, 25.15], [2.04, 6.11, 26.2], [6.13, 1.54, 0.22], [6.13, 4.02, 1.26], [4.09, 2.27, 1.93], [4.09, 6.84, 24.49], [6.13, 8.59, 25.15], [6.13, 6.11, 26.2], [10.22, 1.54, 0.22], [10.22, 4.02, 1.26], [8.17, 2.27, 1.93], [8.17, 6.84, 24.49], [10.22, 8.59, 25.15], [10.22, 6.11, 26.2], [0.0, 5.04, 2.99], [-0.0, 1.41, 4.78], [-0.0, 6.88, 6.64], [-0.0, 3.24, 8.47], [-0.0, 8.63, 10.56], [-0.0, 5.68, 12.37], [-0.0, 0.4, 14.23], [0.0, 4.09, 16.06], [0.0, 7.74, 17.88], [0.0, 2.28, 19.76], [-0.0, 5.94, 21.63], [0.0, 0.44, 23.41], [4.09, 5.03, 3.0], [4.08, 1.4, 4.8], [4.07, 6.9, 6.64], [4.04, 3.22, 8.55], [3.98, 8.73, 10.41], [4.16, 5.34, 12.33], [4.14, 0.57, 14.09], [4.07, 4.09, 16.09], [4.08, 7.74, 17.89], [4.08, 2.28, 19.76], [4.08, 5.94, 21.63], [4.08, 0.44, 23.41], [8.17, 5.04, 3.0], [8.18, 1.4, 4.8], [8.18, 6.9, 6.64], [8.21, 3.22, 8.54], [8.27, 8.73, 10.41], [8.1, 5.34, 12.33], [8.12, 0.57, 14.09], [8.19, 4.09, 16.09], [8.18, 7.74, 17.89], [8.18, 2.28, 19.76], [8.18, 5.94, 21.63], [8.18, 0.44, 23.41], [2.04, 6.93, 2.27], [2.04, 0.47, 2.88], [-0.0, 7.81, 3.86], [2.04, 3.21, 3.91], [2.04, 5.95, 4.85], [2.03, 8.71, 5.7], [-0.0, 4.13, 5.74], [2.03, 2.31, 6.68], [-0.0, 0.49, 7.61], [2.04, 5.07, 7.63], [2.01, 7.86, 8.47], [1.94, 1.43, 9.51], [-0.0, 5.93, 9.4], [2.09, 6.64, 10.87], [1.9, 1.18, 12.25], [1.85, 3.92, 10.74], [2.07, 7.72, 13.21], [2.03, 4.95, 14.24], [0.0, 6.81, 15.08], [2.03, 2.25, 15.11], [2.06, 8.67, 16.02], [-0.0, 1.35, 16.97], [2.04, 5.92, 16.97], [2.03, 3.18, 17.91], [2.03, 0.44, 18.82], [-0.0, 5.01, 18.84], [2.04, 6.83, 19.75], [-0.0, 8.66, 20.66], [2.04, 4.1, 20.71], [2.04, 1.35, 21.56], [2.04, 7.76, 22.51], [-0.0, 3.21, 22.55], [2.04, 5.02, 23.53], [2.04, 2.34, 24.14], [6.13, 6.93, 2.27], [6.13, 0.48, 2.89], [4.08, 7.81, 3.86], [6.13, 3.22, 3.92], [6.13, 5.95, 4.85], [6.13, 8.72, 5.72], [4.08, 4.13, 5.76], [6.13, 2.31, 6.68], [4.07, 0.49, 7.6], [6.13, 5.04, 7.58], [6.13, 7.84, 8.46], [6.13, 1.41, 9.41], [4.15, 5.96, 9.38], [6.13, 4.16, 10.36], [6.13, 6.88, 10.94], [4.11, 2.38, 11.37], [6.13, 0.61, 11.98], [6.13, 3.08, 13.03], [6.13, 7.61, 13.4], [6.13, 5.18, 14.46], [4.03, 6.83, 15.06], [6.13, 2.16, 15.46], [6.13, 8.62, 16.03], [4.04, 1.34, 16.96], [6.13, 5.92, 17.05], [6.13, 3.2, 17.97], [6.13, 0.45, 18.78], [4.07, 5.01, 18.85], [6.13, 6.84, 19.76], [4.08, 8.67, 20.66], [6.13, 4.1, 20.72], [6.13, 1.35, 21.56], [6.13, 7.76, 22.51], [4.08, 3.21, 22.56], [6.13, 5.02, 23.53], [6.13, 2.34, 24.14], [10.22, 6.93, 2.27], [10.22, 0.47, 2.88], [8.17, 7.81, 3.86], [10.21, 3.21, 3.91], [10.22, 5.95, 4.85], [10.22, 8.71, 5.7], [8.17, 4.13, 5.76], [10.22, 2.31, 6.68], [8.18, 0.49, 7.6], [10.21, 5.06, 7.62], [10.24, 7.86, 8.47], [10.31, 1.43, 9.51], [8.11, 5.96, 9.38], [10.4, 3.92, 10.74], [10.16, 6.64, 10.87], [8.15, 2.37, 11.37], [10.36, 1.18, 12.25], [12.26, 3.08, 13.31], [10.19, 7.72, 13.2], [10.23, 4.95, 14.24], [8.23, 6.83, 15.06], [10.23, 2.25, 15.11], [10.2, 8.67, 16.02], [8.22, 1.34, 16.96], [10.22, 5.92, 16.97], [10.23, 3.17, 17.9], [10.23, 0.44, 18.82], [8.19, 5.01, 18.84], [10.22, 6.83, 19.75], [8.17, 8.67, 20.66], [10.22, 4.1, 20.71], [10.22, 1.35, 21.56], [10.22, 7.76, 22.51], [8.17, 3.22, 22.56], [10.22, 5.02, 23.53], [10.22, 2.34, 24.14], [-0.0, 2.25, 11.09]], "top_of_the_easiest_route_A": [[0.0, 8.48, 0.87], [0.0, 3.91, 25.54], [4.09, 8.48, 0.87], [4.09, 3.91, 25.54], [8.17, 8.48, 0.87], [8.17, 3.91, 25.54], [2.04, 1.54, 0.22], [2.04, 4.02, 1.26], [0.0, 2.27, 1.93], [0.0, 6.84, 24.49], [2.04, 8.59, 25.15], [2.04, 6.11, 26.2], [6.13, 1.54, 0.22], [6.13, 4.02, 1.26], [4.09, 2.27, 1.93], [4.09, 6.84, 24.49], [6.13, 8.59, 25.15], [6.13, 6.11, 26.2], [10.22, 1.54, 0.22], [10.22, 4.02, 1.26], [8.17, 2.27, 1.93], [8.17, 6.84, 24.49], [10.22, 8.59, 25.15], [10.22, 6.11, 26.2], [0.0, 5.02, 2.99], [0.01, 1.38, 4.77], [0.01, 6.86, 6.63], [0.01, 3.18, 8.48], [0.04, 8.67, 10.39], [-0.05, 5.24, 12.33], [-0.05, 0.63, 14.1], [0.0, 4.13, 16.11], [0.01, 7.77, 17.88], [0.0, 2.3, 19.77], [-0.0, 5.96, 21.64], [-0.0, 0.46, 23.42], [4.09, 5.02, 2.99], [4.08, 1.38, 4.78], [4.08, 6.87, 6.63], [4.09, 3.2, 8.5], [4.05, 8.66, 10.53], [4.15, 5.3, 12.26], [4.15, 0.55, 14.11], [4.08, 4.17, 16.24], [4.08, 7.77, 17.9], [4.08, 2.3, 19.79], [4.08, 5.96, 21.65], [4.08, 0.46, 23.42], [8.17, 5.02, 2.99], [8.17, 1.38, 4.77], [8.17, 6.86, 6.62], [8.18, 3.18, 8.46], [8.15, 8.67, 10.32], [8.17, 5.26, 12.33], [8.16, 0.7, 14.08], [8.15, 4.12, 16.11], [8.16, 7.77, 17.9], [8.17, 2.3, 19.78], [8.17, 5.96, 21.64], [8.17, 0.46, 23.42], [2.05, 6.92, 2.26], [2.04, 0.46, 2.87], [0.0, 7.79, 3.84], [2.04, 3.2, 3.9], [2.05, 5.93, 4.84], [2.05, 8.7, 5.7], [0.01, 4.11, 5.73], [2.05, 2.27, 6.66], [0.02, 0.45, 7.57], [2.05, 5.03, 7.6], [2.06, 7.82, 8.48], [2.06, 1.4, 9.49], [-0.02, 5.91, 9.38], [2.05, 4.03, 10.44], [2.02, 6.66, 10.92], [-0.08, 2.33, 11.27], [2.08, 2.03, 12.65], [2.08, 7.73, 13.25], [2.12, 4.93, 14.29], [0.07, 6.85, 15.03], [2.1, 2.3, 15.26], [2.06, 8.72, 16.0], [0.04, 1.37, 16.98], [2.04, 5.97, 16.99], [2.03, 3.22, 17.97], [2.04, 0.46, 18.84], [-0.0, 5.05, 18.86], [2.04, 6.87, 19.77], [-0.0, 8.69, 20.67], [2.04, 4.12, 20.74], [2.04, 1.37, 21.58], [2.04, 7.78, 22.51], [-0.0, 3.23, 22.57], [2.04, 5.03, 23.54], [2.04, 2.35, 24.15], [6.13, 6.92, 2.26], [6.13, 0.46, 2.87], [4.09, 7.8, 3.85], [6.13, 3.2, 3.9], [6.13, 5.93, 4.83], [6.12, 8.69, 5.68], [4.09, 4.11, 5.74], [6.12, 2.26, 6.65], [4.08, 0.47, 7.61], [6.13, 5.03, 7.57], [6.11, 7.83, 8.46], [6.12, 1.37, 9.46], [4.09, 5.95, 9.37], [6.17, 4.12, 10.33], [6.16, 6.74, 10.89], [4.24, 2.34, 11.33], [6.3, 2.96, 12.95], [6.13, 7.66, 13.28], [6.06, 5.1, 14.4], [4.05, 6.87, 15.06], [6.04, 2.26, 15.39], [6.12, 8.7, 16.02], [4.05, 1.36, 17.01], [6.13, 5.96, 17.04], [6.13, 3.22, 17.99], [6.12, 0.46, 18.84], [4.08, 5.05, 18.91], [6.12, 6.87, 19.78], [4.08, 8.69, 20.68], [6.13, 4.12, 20.75], [6.13, 1.36, 21.58], [6.13, 7.78, 22.52], [4.08, 3.23, 22.57], [6.13, 5.03, 23.54], [6.13, 2.35, 24.15], [10.22, 6.92, 2.26], [10.22, 0.46, 2.87], [8.17, 7.8, 3.84], [10.22, 3.2, 3.9], [10.22, 5.92, 4.83], [10.22, 8.68, 5.68], [8.17, 4.11, 5.72], [10.22, 2.28, 6.63], [8.17, 0.45, 7.55], [10.22, 5.02, 7.56], [10.23, 7.78, 8.43], [10.23, 1.35, 9.34], [8.2, 5.92, 9.36], [10.2, 4.09, 10.35], [10.21, 6.77, 10.93], [8.19, 2.29, 11.26], [10.19, 0.61, 11.97], [10.19, 3.08, 13.01], [10.21, 7.62, 13.37], [10.21, 5.19, 14.45], [8.13, 6.88, 15.07], [10.21, 2.2, 15.46], [10.21, 8.67, 16.02], [8.14, 1.37, 17.0], [10.21, 5.95, 17.05], [10.21, 3.24, 17.99], [10.22, 0.47, 18.8], [8.17, 5.04, 18.87], [10.22, 6.87, 19.77], [8.17, 8.69, 20.68], [10.21, 4.13, 20.73], [10.22, 1.37, 21.57], [10.21, 7.77, 22.52], [8.17, 3.23, 22.57], [10.21, 5.03, 23.54], [10.22, 2.35, 24.15], [4.01, 3.17, 13.79]]}, "run_times": ["search for forms and paths on the learned potential PET-MAD (167 atoms): 6,811 s on 16 vCPUs (Intel Xeon).", "r²SCAN relaxations of forms, paths and saddles in the DFT code, 11 runs (167 atoms): 14 to 117 s each on one H100.", "force constants on the learned potential PET-MAD, from which DFT's optimiser starts, 7 runs (167 atoms): 44 to 210 s each on 8 vCPUs (AMD EPYC, Intel Xeon).", "search for forms and paths on the learned potential PET-MAD, 13 runs (107 to 167 atoms): 2 to 351 s each on 8 vCPUs (AMD EPYC, Intel Xeon).", "r²SCAN single point, with a search for lower electronic states, in the DFT code, 19 runs (107 to 168 atoms): 20 to 45 s each on one H100.", "PBEsol stresses of the perfect crystal, for its lattice, in the DFT code (4 atoms): 5 s on 16 vCPUs (AMD EPYC).", "PBEsol single point, with a search for lower electronic states, in the DFT code, 8 runs (107 to 168 atoms): 15 to 22 s each on one H100.", "RPBE stresses of the perfect crystal, for its lattice, in the DFT code (4 atoms): 5 s on 16 vCPUs (AMD EPYC).", "RPBE single point, with a search for lower electronic states, in the DFT code, 8 runs (107 to 168 atoms): 15 to 32 s each on one H100.", "r²SCAN relaxations of forms, paths and saddles in the DFT code, 17 runs (107 atoms): 164 to 1,366 s each on 8 vCPUs (AMD EPYC 9755).", "r²SCAN single point, with a search for lower electronic states, in the DFT code (108 atoms): 265 s on 8 vCPUs (AMD EPYC).", "PBEsol single point, with a search for lower electronic states, in the DFT code (108 atoms): 115 s on 8 vCPUs (AMD EPYC).", "RPBE single point, with a search for lower electronic states, in the DFT code (108 atoms): 105 s on 8 vCPUs (AMD EPYC)."]}